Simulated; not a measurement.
{"formula": "Cs8HBr4Cl3", "space_group": "R-3m", "property": "refractive index and optical absorption", "method": {"name": "r²SCAN+rVV10 by independent particles, moved to HSE06's gap, without excitons, local fields, phonons or spin–orbit coupling", "program": "dft", "known_error": "In our tests on 54 crystals with direct gaps over 1.2 eV, it missed the refractive index measured below the gap by 3% on average, while Abbe numbers were about a quarter too high, and absorption near the edge was often only half the measured."}, "notes": ["The onsets rest on HSE06's gap, which is too narrow in such halides, and leave out excitons, which lower a real edge and so take back part of that error. In our tests on five, that gap lay from 1.5 eV under the measured edge of absorption to 0.3 above it.", "The remaining notes are on the crystal's structure and ground state.", "The gap in r²SCAN+rVV10 is typically 20 to 30% too narrow, by our tests."], "values": {"refractive_index_at_long_wavelengths": 1.61, "electronic_permittivity": 2.61, "refractive_index_at_589_nm": 1.64, "birefringence_at_long_wavelengths": 0.002, "birefringence_at_589_nm": 0.003, "abbe_number": 34, "onset_of_direct_absorption_at_1_per_μm_eV": 4.37, "onset_above_band_gap_eV": 0.27, "onset_of_direct_absorption_at_10_per_μm_eV": 5.31, "direct_absorption_at_589_nm_per_μm": 0, "efficiency_of_an_ideal_solar_cell_0.5_μm_thick_by_direct_absorption_percent": 0.0}, "structure": {"cell": {"a": 9.925, "c": 24.341}, "sites": [["Cs", "6c", 0, 0, 0.2543], ["Cs", "18h", 0.1626, 0.8374, 0.0772], ["H", "3a", 0, 0, 0], ["Br", "3b", 0, 0, 0.5], ["Br", "9d", 0.5, 0, 0.5], ["Cl", "9e", 0.5, 0, 0]], "relaxed_in": "r²SCAN+rVV10", "starting_structure": "a calculated one from the Alexandria database"}, "ground_state": {"method": "r²SCAN+rVV10", "program": "dft", "energy_above_hull_meV_per_atom": 45, "magnetic_order": "none"}, "notes_on_the_results": {"notes": ["Every transition is moved up by 0.65 eV, which makes the least direct gap 4.19 eV, as in HSE06. The band gap in HSE06 is 4.10 eV, and without phonons nothing is absorbed between the two. The calculated cell is nearly 4 copies of a smaller one, whose bands it folds together, so the least direct gap here may be an indirect gap of that smaller cell.", "The transition across r²SCAN+rVV10's least direct gap, at Γ in this cell's folded zone, is forbidden or nearly so: its Kane energy 2|p|²/m is under 0.01 eV. The first transition at that point whose mean Kane energy is 1 eV or more lies 1.26 eV higher.", "The polarisations' onsets lie close together: their spread, from where one reaches 1 per μm to where all do, is 0.01 eV.", "Up to 11 eV, the mean ε₂, smoothed by 0.1 eV, has peaks of 0.60 at 5.3 eV, 2.6 at 7.9 eV, 3.2 at 9.4 eV and 2.6 at 10.3 eV."]}, "run_times": {"this_property": ["HSE06 single point with band energies (16 atoms, 2×2×2 k-mesh, bands at 1 k-point): 21 s on 16 vCPUs (Intel Xeon).", "r²SCAN+rVV10 single point with independent-particle optics (16 atoms, 3×3×3 k-mesh, 175 bands, k·p interpolation between the k-points): 63 s on 4 vCPUs (Intel Xeon).", "r²SCAN+rVV10 single point with independent-particle optics (16 atoms, 3×3×3 k-mesh, 1 k-point for the optics, 51 empty bands): 41 s on 4 vCPUs (Intel Xeon).", "Together these used 13 vCPU-minutes."]}}